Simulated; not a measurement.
{"formula": "YbAgGe", "space_group": "P-62m", "property": "the elastic constants, and the bulk, shear and Young's moduli", "method": {"name": "small strains, starting from the crystal as relaxed in rVV10", "program": "VASP 6.6.1", "run_in": "rVV10", "as_run": ["VASP strained the relaxed crystal, in rVV10."], "in_general": "The cell is strained slightly along each independent direction, its atoms are relaxed, and the elastic constants are read from the stresses, in the ground state's own method and magnetic order. The moduli are Hill's means for a dense polycrystal at 0 K. They say how a perfect crystal gives at first, and nothing of when it yields or breaks. Our DFT code, VASP or ABINIT gives the forces and stresses, and our own scripts fit the constants to them. Outside our DFT code they also relax the atoms, and they correct VASP's stress for its cutoff."}, "notes": ["VASP strained the relaxed crystal, in rVV10."], "values": {"bulk_modulus_in_GPa": 67, "shear_modulus_in_GPa": 29, "Young's_modulus_in_GPa": 76}, "structure": {"cell": {"a": 7.211, "c": 4.276}, "sites": [["Yb", "3f", 0.4204, 0, 0], ["Ag", "3g", 0.7517, 0, 0.5], ["Ge", "1a", 0, 0, 0], ["Ge", "2d", "1/3", "2/3", 0.5]], "relaxed_in": "rVV10", "starting_structure": "a measured one from the Crystallography Open Database"}, "notes_on_the_results": {"notes": ["Elastic constants in GPa (atoms relaxed under strains of about 2%, x along a and y in the plane of a and b): C₁₁ = 97.0, C₁₂ = 44.0, C₁₃ = 58.1, C₃₃ = 89.2, C₄₄ = 44.7.", "A polycrystal, by Hill's mean: bulk modulus 67.0 GPa, shear modulus 28.9 GPa, Young's modulus 75.8 GPa, Poisson's ratio 0.31."]}, "run_times": {"this_calculation": ["The learned potential PET-OMat, finite-difference Hessian to precondition DFT's relaxation, 4 runs (9 atoms): 9 to 10 s each on 4 vCPUs (AMD EPYC), summing to 39 s.", "VASP, rVV10 relaxation in a fixed cell for the elastic constants, 4 runs (9 atoms, 896 k-points): from 8.6 min (2 steps) to 2.1 h (3 steps) on 16 vCPUs (AMD EPYC), summing to 4.3 h.", "Together these used 69 vCPU-hours."]}}